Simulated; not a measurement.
{"formula": "Sc3Cu2Ga", "space_group": "P-3m1", "property": "plasma frequency and Fermi velocity", "method": {"name": "r²SCAN", "program": "The DFT code and BoltzTraP2 26.3.1", "known_error": "In our tests on 28 metals, its plasma frequencies missed the measured ones by 13% in the median and were mostly too high, most of all in the magnets Fe and FeSn, at 1.7 and 2.6 times the measured."}, "notes": ["BoltzTraP2 interpolated the bands from 1791 irreducible k-points. The sums over the Fermi surface are at 300 K, without spin–orbit coupling. The plasma frequency is Drude's, unscreened. All electrons are taken to have one mean free path λ, which isn't calculated. Correlations that make electrons heavier are left out."], "structure": {"cell": {"a": 4.634, "c": 11.345}, "sites": [["Sc", "2c", 0, 0, 0.244], ["Sc", "2d", "1/3", "2/3", 0.0783], ["Sc", "2d", "1/3", "2/3", 0.5839], ["Cu", "1a", 0, 0, 0], ["Cu", "1b", 0, 0, 0.5], ["Cu", "2d", "1/3", "2/3", 0.8328], ["Ga", "2d", "1/3", "2/3", 0.3323]], "relaxed_in": "r²SCAN", "starting_structure": "a calculated one from the Alexandria database"}, "values": {"plasma_frequency_eV": 3.69, "rms_fermi_velocity_1e5_m_per_s": 3.66, "resistivity_times_mean_free_path_1e-16_ohm_m2": 14.0, "lowest_plasma_frequency_eV": 3.55, "highest_plasma_frequency_eV": 3.76, "resistivity_times_mean_free_path_along_best_axis_1e-16_ohm_m2": 13.6, "resistivity_times_mean_free_path_along_worst_axis_1e-16_ohm_m2": 14.8}, "ground_state": {"method": "r²SCAN", "program": "dft", "energy_above_hull_meV_per_atom": 7, "magnetic_order": "none"}, "notes_on_the_results": {"notes": ["The plasma frequency is 3.76 eV in the ab plane and 3.55 along c, with a root mean square of 3.69. On their own k-mesh, these sums have 0.68 states per eV and atom at the Fermi level.", "The resistivity times λ is 13.6 × 10⁻¹⁶ Ω m² in the ab plane and 14.8 along c, with a harmonic mean of 14.0."]}, "run_times": {"this_property": ["r²SCAN single point with band energies (12 atoms, 243 k-points, bands at 50 k-points): 24 s on 4 vCPUs (AMD EPYC).", "r²SCAN single point with band energies, 9 runs (12 atoms, 243 k-points): from 13 s (bands at 119 k-points) to 36 s (bands at 846 k-points) on 16 vCPUs (AMD EPYC), summing to 3.7 min.", "BoltzTraP2, band interpolation and Boltzmann transport, 5 runs (12 atoms, 7 bands): from 3 s (50 irreducible k-points) to 19 s (1,791 irreducible k-points) on 4 vCPUs (AMD EPYC), summing to 36 s.", "Together these used 63 vCPU-minutes."]}}